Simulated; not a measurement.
{"formula": "K2ReH9", "space_group": "P-62m", "property": "the gap in a hybrid whose share of exact exchange follows the crystal's screening", "method": {"name": "a dielectric-dependent hybrid, starting from the crystal as relaxed in r²SCAN", "program": "dft", "run_in": "DD-r²SCANH with spin–orbit coupling", "in_general": "DD-r²SCANH is r²SCAN with a share 1/ε∞ of exact exchange at every range. Elements beyond Ni bring spin–orbit coupling, except beside some lanthanides. Zero-point motion, narrowing wide gaps by up to 1 eV, is omitted. Allowing for both, over 39 solids (Riemelmoser et al., 2026, Nat. Commun. 17, 8323) its mean error was 0.1 eV for gaps under 4.5 eV and 0.4 above. HSE06 rivals it only below 2 eV. The DFT code gives the permittivity and the levels, and our own scripts find the band edges among them.", "caveats": ["This hybrid has no fitted number, but its authors chose r²SCAN as its base by agreement with measured band gaps, and this crystal may have been among those compared."]}, "notes": ["The DFT code calculated the crystal as relaxed in r²SCAN, with no atom moved, in the dielectric-dependent hybrid DD-r²SCANH, which here is r²SCAN with 37.2% exact exchange at every range."], "values": {"band_gap_by_DD-r²SCANH_in_eV": 8.13, "excess_of_the_least_direct_gap_over_the_band_gap_by_DD-r²SCANH_in_eV": 0.09, "electronic_permittivity_by_r²SCAN": 2.69}, "structure": {"cell": {"a": 9.508, "c": 5.516}, "sites": [["K", "3f", 0.408, 0, 0], ["K", "3g", 0.7372, 0, 0.5], ["Re", "1a", 0, 0, 0], ["Re", "2d", "1/3", "2/3", 0.5], ["H", "3f", 0.8241, 0, 0], ["H", "6i", 0.1271, 0, 0.2155], ["H", "6k", 0.1435, 0.51, 0.5], ["H", "12l", 0.2228, 0.6909, 0.2786]], "relaxed_in": "r²SCAN", "starting_structure": "a measured one from the Crystallography Open Database"}, "notes_on_the_results": {"notes": ["That share is the inverse of the electronic permittivity, which by perturbation theory in r²SCAN is 2.69, the mean of the principal values 2.68, 2.69 and 2.69.", "Band gap in DD-r²SCANH, with spin–orbit coupling: 8.13 eV, indirect, from a point near k = (0.17, 0, 0.5) to a point near k = (0.33, 0.25, 0). The least direct gap is 8.22 eV, at a point near k = (0.5, 0, 0.33). Without the coupling the band gap is 8.26 eV. The change that the coupling makes was found on a coarser k-mesh. Here k is in the reciprocal axes of the conventional cell."]}, "run_times": {"this_calculation": ["r²SCAN DFPT permittivity and Born charges with their ground state (36 atoms, 36 k-points, further k-points of its own for the field's response): 10 s on 16 vCPUs (AMD EPYC).", "r²SCAN-based global hybrid single point with band energies, 2 runs (36 atoms): 45 s (16 k-points, bands at 2 k-points) and 51 s (12 k-points, bands at 4 k-points) on 16 vCPUs (AMD EPYC).", "r²SCAN-based global hybrid+SOC single point with band energies (36 atoms, 12 k-points, bands at 5 k-points): 2.3 min on 32 vCPUs (AMD EPYC).", "Together these used 1.7 vCPU-hours."]}}